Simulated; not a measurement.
{"property": "charge levels of a point defect", "host": "diamond", "formula": "C", "space_group": "Fd-3m", "defect": "Be on a site of C", "symbol": "Be_C", "method": "The defects' values and the gaps are calculated by DFT, and not measured. The main ones are the hybrid HSE06's, with r²SCAN's beside them where those were obtained. The program is the DFT code, a plane-wave PAW code, at 420 eV, with one mean-value k-point in each supercell. In every functional the cell is held at r²SCAN's lattice, and the host's sites and the distances between them are r²SCAN's. At each charge r²SCAN relaxed many starts in the small cell (sites, bonds made or broken, spins and random moves), and the best of those in the main cell. HSE06 then relaxed the best few at the charges that might be stable, with further starts where a carrier might settle on one atom. In the main cell the lowest states' energies add r²SCAN's change from that k-point to a 2×2×2 mesh. Charged cells have Kumagai and Oba's correction (Phys. Rev. B 89, 195205), by our own code, with the static permittivity. Band edges are the perfect crystal's in the same functional, a hybrid's from a coarse mesh plus r²SCAN's change to a fine one, and they aren't shifted to the measured gap. As a check of the size, r²SCAN's lowest structures were relaxed again in the large cell. There is no spin–orbit coupling, dispersion term or vibrational energy. Each run's spin is collinear and fixed. Open shells with no net spin were tried only on dangling bonds in a covalent crystal, or where some moments had turned over by themselves. Holes on separate anions were mostly tried only with parallel spins, so their net spin is undecided.", "known_error": "Against 60 measured levels of pairs, most of them in Si and none a deep one in an oxide, this method's HSE06 missed by 0.09 eV on average and by at most 0.42, so close levels or spins may be in the wrong order, and 14 of the 60 came out metastable or at or beyond a band's edge. Against 18 measured binding energies HSE06 missed by 0.21 eV on average and by at most 0.74, nearly always binding too strongly. Other functionals' values weren't checked against measurements. Levels in wide-gap oxides and nitrides are probably less sure, since they move with the share of exact exchange. The large cell moved about 95% of r²SCAN's levels and bindings by 0.09 eV or less, though it tends to move a layered host's further. Searching 61 defects again, with three times the random moves, found a lower state in HSE06 for 5 of them, by 0.2 to 0.5 eV, and at 7 of 183 stable charges.", "definitions": "Each charge has the lowest sites, shape and spin that were found for it, so a level may join states on unlike sites. Levels are thermodynamic. Stable charges, structures and unlabelled values are HSE06's. A level at or just beyond an edge is of a localised state, and may lie inside the real gap, above all where HSE06's is too narrow. Another functional's values are for the same charges, from its own valence band, and may lie outside its own gap. They're left out where no such state was obtained in it, or its lowest isn't counted. A state isn't counted if a carrier has over 30% of its weight spread on the far half of the atoms, so shallow, hydrogen-like levels are missing, and such a donor or acceptor shows as charged across the gap. Nor is one in which the host breaks down at an extreme charge, by joining its anions with more holes than the parts bring or by further atoms leaving their sites, though most that have a milder charge's shape do count, as do most pairs with v_O at +2. Such states weren't searched in full. A state's energy is its cell's less the perfect cell's, with its electrons exchanged at the valence band's top and no reservoir for its atoms. Its nearest atoms are in Å from its middle. An atom's moment is the spin in its share of the cell, which can be a neighbour's dangling bond's. A small v is a vacancy.", "notes_with_values_in_HSE06_unless_they_name_another_method": ["Some of these results are doubtful; see the notes after them."], "band_gap_eV": {"HSE06": 5.3, "r2SCAN": 4.36}, "stable_charges_in_HSE06": [1, 0, -1, -2], "charge_transition_levels": [{"transition": "(+1/0)", "above_valence_band_eV": {"HSE06": 0.09, "r2SCAN": -0.14, "r2SCAN_in_the_large_cell": -0.05}, "below_conduction_band_in_HSE06_eV": 5.21}, {"transition": "(0/-1)", "above_valence_band_eV": {"HSE06": 1.07, "r2SCAN": 0.73, "r2SCAN_in_the_large_cell": 0.73}, "below_conduction_band_in_HSE06_eV": 4.23}, {"transition": "(-1/-2)", "above_valence_band_eV": {"HSE06": 2.24, "r2SCAN": 1.82, "r2SCAN_in_the_large_cell": 1.84}, "below_conduction_band_in_HSE06_eV": 3.07}], "states": [{"method": "HSE06, with r²SCAN's change to the finer mesh in its energy", "charge": 2, "stable_for_fermi_levels_eV": null, "net_spin_μB": 0, "structure": "One Be lies on a 4-fold site of C, with 4 C at 1.57 to 1.79 Å.", "energy_eV": {"HSE06": 164.709}, "of_which_Kumagai_Oba_correction_eV": 0.878}, {"method": "HSE06, with r²SCAN's change to the finer mesh in its energy", "charge": 1, "stable_for_fermi_levels_eV": [0.0, 0.09], "net_spin_μB": 3, "structure": "One Be lies on a 4-fold site of C, with 4 C at 1.70 to 1.72 Å. Its largest moments, in μB, are 0.39 on Be, 0.36 on C, 0.30 on C, 0.30 on C and 0.30 on C.", "energy_eV": {"HSE06": 163.663}, "of_which_Kumagai_Oba_correction_eV": 0.219, "nearest_atoms": ["Be 0.00 0.00 0.00", "C 0.99 0.98 0.98", "C -0.98 0.98 -0.99", "C -0.98 -0.99 0.98", "C 0.99 -0.99 -0.99"], "next_state_found": {"method": "HSE06, with r²SCAN's change to the finer mesh in its energy", "higher_by_eV": {"HSE06": 0.24}, "net_spin_μB": 1, "structure": "One Be lies on a 4-fold site of C, with 4 C at 1.59 to 1.85 Å. Its largest moments, in μB, are 0.27 on C, 0.27 on C and 0.12 on Be."}}, {"method": "HSE06, with r²SCAN's change to the finer mesh in its energy", "charge": 0, "stable_for_fermi_levels_eV": [0.09, 1.07], "net_spin_μB": 2, "structure": "One Be lies on a 4-fold site of C, with 4 C at 1.61 to 1.76 Å. Its largest moments, in μB, are 0.40 on C, 0.37 on C, 0.26 on Be and 0.15 on C.", "energy_eV": {"HSE06": 163.753}, "of_which_Kumagai_Oba_correction_eV": 0, "nearest_atoms": ["Be 0.00 0.00 0.00", "C 0.86 0.97 -0.96", "C 0.85 -0.99 1.00", "C -1.07 -0.99 -0.96", "C -1.07 0.97 1.00"], "next_state_found": {"method": "HSE06, with r²SCAN's change to the finer mesh in its energy", "higher_by_eV": {"HSE06": 0.07}, "net_spin_μB": 0, "structure": "One Be lies on a 4-fold site of C, with 4 C at 1.62 to 1.76 Å. Its largest moments, in μB, are 0.41 on C and -0.36 on C. With opposed moments it may be a broken-symmetry stand-in, in which case the true spin state and the gaps to other spins may differ."}}, {"method": "HSE06, with r²SCAN's change to the finer mesh in its energy", "charge": -1, "stable_for_fermi_levels_eV": [1.07, 2.24], "net_spin_μB": 1, "structure": "One Be lies on a 4-fold site of C, with 4 C at 1.62 to 1.80 Å. Its largest moments, in μB, are 0.43 on C and 0.12 on Be.", "energy_eV": {"HSE06": 164.825}, "of_which_Kumagai_Oba_correction_eV": 0.345, "nearest_atoms": ["Be 0.00 0.00 0.00", "C 1.03 -0.89 -0.89", "C -0.89 -0.89 1.04", "C -0.89 1.04 -0.89", "C 1.03 1.04 1.04"]}, {"method": "HSE06, with r²SCAN's change to the finer mesh in its energy", "charge": -2, "stable_for_fermi_levels_eV": [2.24, 5.3], "net_spin_μB": 0, "structure": "One Be lies on a 4-fold site of C, with 4 C at 1.65 Å.", "energy_eV": {"HSE06": 167.06}, "of_which_Kumagai_Oba_correction_eV": 1.296, "nearest_atoms": ["Be 0.00 0.00 0.00", "C -0.95 0.95 -0.95", "C 0.95 0.95 0.95", "C -0.95 -0.95 0.95", "C 0.95 -0.95 -0.95"]}], "search": {"charges_tried": [-4, -3, -2, -1, 0, 1, 2, 3, 4], "r2SCAN_relaxations_in_the_small_cell": 393, "r2SCAN_relaxations_in_the_main_cell": 23, "HSE06_relaxations": 12}, "host_crystal": {"lattice": "relaxed in r²SCAN", "primitive_cell_Å": ["0.0000 1.7800 -1.7800", "-1.7800 -1.7800 0.0000", "0.0000 1.7800 1.7800"], "atoms_Å": ["C -1.3350 0.4450 -1.3350", "C -0.4450 1.3350 1.3350"], "static_permittivity_in_r2SCAN_xx_yy_zz": [5.8, 5.8, 5.8], "supercells": {"small": {"atoms": 96, "nearest_image_Å": 8.7}, "main": {"atoms": 216, "nearest_image_Å": 10.7, "matrix": [[-3, 0, 3], [-3, 0, -3], [-3, -6, -3]], "k_point": [0.23, -0.23, -0.25]}, "large": {"atoms": 512, "nearest_image_Å": 14.2}}}, "notes_on_the_results": {"notes_with_values_in_HSE06_unless_they_name_another_method": ["Be_C(0) has another spin within 0.1 eV, so its spin is undecided."]}, "run_times": ["search of many r²SCAN relaxations, four at a time, in the small cell, 9 runs (96 atoms): 223 to 739 s each on 16 vCPUs (AMD EPYC).", "r²SCAN relaxation, in the main cell, 24 runs: 29 to 409 s each on 8 vCPUs (AMD EPYC).", "HSE06 band edges, in the primitive cell (2 atoms): 8 s on 32 vCPUs (AMD EPYC).", "r²SCAN band edges, in the primitive cell, 2 runs (2 atoms): 6 to 27 s each on 32 vCPUs (AMD EPYC).", "HSE06 relaxation, in the main cell, 13 runs: 4 to 22 s each on one H100.", "r²SCAN single point, in the main cell on 2×2×2 k-points, 20 runs: 36 to 136 s each on 16 vCPUs (AMD EPYC).", "r²SCAN single point, in the main cell, 10 runs: 21 to 62 s each on 8 vCPUs (AMD EPYC).", "r²SCAN relaxation, in the large cell: 44 s on 32 vCPUs (AMD EPYC).", "r²SCAN relaxation, in the large cell, 5 runs: 5 to 13 s each on one H100."]}